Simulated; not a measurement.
{"material": "GaN with Zn on 16.7% of the cation sites and Zr on 16.7% of the cation sites, as a (0001) film at +2% biaxial strain", "series": ["GaN with 8 X on cation sites and 8 Zr on cation sites, in a cell of 48 formula units, as a film at +2% strain: the element X changes", "GaN with 8 Zn on cation sites and 8 X on cation sites, in a cell of 48 formula units, as a film at +2% strain: the element X changes", "GaN with n Zn on cation sites and n Zr on cation sites, in a cell of 48 formula units, as a film at +2% strain: the number n changes", "GaN with 8 Zn on cation sites and 8 Zr on cation sites, in a cell of 48 formula units, as a film: the strain changes"], "method": "Plane-wave PAW DFT in our DFT code, with static nuclei, in a neutral periodic cell of 48 formula units, Ga32Zn8Zr8N48. Structures were searched with the learned potential PET-MAD, which also proposed the steps, and relaxed on r²SCAN+rVV10's forces at the k-point (¼, ¼, ¼). Values in r²SCAN, PBEsol and LDA are each relaxed again in that functional, on its own lattice, and HSE06's are single points on the r²SCAN+rVV10 structures. Energies, gaps and charges are taken on four k-points that include Γ, after a search for lower electronic states, which also tries spin in the main method, and in the others if the gap is narrow. A gap is between the last filled and the first empty level there, a defect's included. The smooth cutoff is centred at 570 eV, or 510 eV in HSE06. The film is a bulk cell with no surfaces, whose plane is held at this strain from the same composition's stress-free wurtzite phase (positive is tensile). Its height is free. The cations are in one fixed quasi-random arrangement. Coordinations are Hoppe's effective ones, with their weighted bond lengths. The layered structure is the wurtzite's own cell, relaxed with each column's mean buckling held at zero, so it needn't be a minimum. Two cells' levels are lined up by the mean electrostatic potential at their N atoms. There is no vibrational, surface or interface energy.", "known_errors": ["The checks against measurements give mean differences, for r²SCAN+rVV10 unless another method is named. Our marks were set beforehand. A value's is in brackets, and changes between compositions or stresses have to be within 50% of their size, with 80% going the right way.", "The lattice constant a, against AlScN and GaScN films: 0.8% off on 13 values (mark 1%); the changes are 31% off; 9 of 9 go the right way. This met our marks.", "The ratio c/a, against AlScN, AlBN, GaScN and ZnMgO films: 0.9% off on 20 values (mark 1.5%); the changes are 33% off; 12 of 12 go the right way. This met our marks.", "The HSE06 gap, against AlScN, AlBN, AlYN and ZnMgO films: 12% off on 13 values (mark 10%); the changes are 39% off; 7 of 8 go the right way. This missed our marks.", "The dopant's share past which rock salt is lower than wurtzite, against where it first appears in films: 33% off on 4 values (mark 25%). This missed our marks. It's 49% against 35 to 40% in AlScN, 37% against 58% in ZnMgO, and 19% against 30% in AlCrN.", "Other dopants weren't checked, nor the effects of vacancies or strain.", "VASP's r²SCAN+rVV10 differs by 1% on 7 energies (of 339 meV per formula unit on average).", "In undoped crystals, on 33 energies (of 350 meV per formula unit on average), the differences from the RPA are 3% for r²SCAN+rVV10, 5% for r²SCAN, 9% for PBEsol, 6% for LDA and 4% for HSE06.", "A doped cell's stress-free phases are searched twice, the second time harder. So a lower form may remain.", "Another quasi-random arrangement of the dopants changed 36 energies between phases by 5% on average, and 27 meV per formula unit at most."], "energy_over_the_wurtzite_phase_meV_per_formula_unit": {"layered hexagonal (held flat)": {"r²SCAN+rVV10": 277.8, "r²SCAN": 281.2, "PBEsol": 260.1, "LDA": 271.1, "HSE06": 284.8, "methods_agree_on_the_sign": "yes"}}, "lowest_of_these": {"r²SCAN+rVV10": "wurtzite", "r²SCAN": "wurtzite", "PBEsol": "wurtzite", "LDA": "wurtzite", "HSE06": "wurtzite"}, "changes": {"from": "GaN with Zn on 16.7% of the cation sites and Zr on 16.7% of the cation sites, as a (0001) film at 0% biaxial strain", "the layered hexagonal (held flat) phase's energy over the wurtzite phase's, in meV per formula unit": {"r²SCAN+rVV10": -84.9, "r²SCAN": -78.9, "PBEsol": -81.3, "LDA": -87.0, "HSE06": -81.0, "methods_agree_on_the_sign": "yes"}, "the wurtzite phase's gap, in eV": {"r²SCAN+rVV10": -0.05, "r²SCAN": -0.06, "PBEsol": -0.05, "LDA": -0.05, "HSE06": -0.05, "methods_agree_on_the_sign": "yes"}, "the wurtzite phase's last filled and first empty levels, in eV": {"HSE06": [-0.05, -0.11]}}, "phases": {"wurtzite": {"search": "PET-MAD relaxed 17 starts, of which 17 kept this phase, and r²SCAN+rVV10 refined 1.", "r²SCAN+rVV10": {"a_A": 3.332, "c_A": 5.122, "c_over_a": 1.537, "mean_u": 0.3907, "least_and_most_buckling_of_a_column_A": [0.37, 0.64], "volume_per_cation_site_A3": 24.62, "by_element": {"Ga": {"coordination": 3.9, "bond_A": 1.968, "bader_charge_e": 1.65}, "Zn": {"coordination": 3.9, "bond_A": 2.055, "bader_charge_e": 1.1}, "Zr": {"coordination": 4.0, "bond_A": 2.082, "bader_charge_e": 2.31}, "N": {"coordination": 3.9, "bond_A": 1.999, "bader_charge_e": -1.67}}, "mean_stress_in_the_plane_GPa": 6.2}, "r²SCAN": {"a_A": 3.339, "c_A": 5.139}, "PBEsol": {"a_A": 3.333, "c_A": 5.124}, "LDA": {"a_A": 3.303, "c_A": 5.073}, "gap_eV": {"r²SCAN+rVV10": 1.69, "r²SCAN": 1.7, "PBEsol": 1.29, "LDA": 1.44, "HSE06": 2.54}}, "layered hexagonal (held flat)": {"r²SCAN+rVV10": {"a_A": 3.332, "c_A": 4.839, "c_over_a": 1.452, "mean_u": 0.5, "least_and_most_buckling_of_a_column_A": [0.0, 0.0], "volume_per_cation_site_A3": 23.26, "by_element": {"Ga": {"coordination": 3.3, "bond_A": 1.913, "bader_charge_e": 1.68}, "Zn": {"coordination": 3.2, "bond_A": 1.977, "bader_charge_e": 1.12}, "Zr": {"coordination": 4.2, "bond_A": 2.076, "bader_charge_e": 2.31}, "N": {"coordination": 3.4, "bond_A": 1.946, "bader_charge_e": -1.69}}, "mean_stress_in_the_plane_GPa": -7.1}, "r²SCAN": {"a_A": 3.339, "c_A": 4.873}, "PBEsol": {"a_A": 3.333, "c_A": 4.841}, "LDA": {"a_A": 3.303, "c_A": 4.793}, "gap_eV": {"r²SCAN+rVV10": 1.66, "r²SCAN": 1.66, "PBEsol": 1.25, "LDA": 1.35, "HSE06": 2.51}, "last_filled_and_first_empty_levels'_shifts_from_the_wurtzite_phase_eV": {"HSE06": [0.29, 0.26]}}}, "r²SCAN+rVV10_structure_of_the_wurtzite_phase": {"cell_A": [[9.996, 0.0, 0.0], [0.0, 11.542, 0.0], [0.0, 0.0, 10.245]], "fractional_positions": {"Ga": "0.9926 0.0069 0.9998; 0.1664 0.2414 0.0030; 0.0033 0.1622 0.2521; 0.9944 0.0048 0.5031; 0.1640 0.2461 0.5042; 0.9997 0.1699 0.7510; 0.1714 0.4091 0.7491; 0.9992 0.6736 0.2552; 0.1644 0.9285 0.2508; 0.9975 0.4963 0.5125; 0.9881 0.6679 0.7477; 0.1667 0.9360 0.7523; 0.3302 0.1651 0.2546; 0.5024 0.4025 0.2524; 0.5031 0.2428 0.5111; 0.3373 0.4936 0.0037; 0.5064 0.7561 0.9915; 0.5006 0.9283 0.2551; 0.5093 0.7582 0.5072; 0.4974 0.9172 0.7521; 0.8310 0.2388 0.9978; 0.6650 0.1579 0.2538; 0.6673 0.9977 0.5026; 0.8322 0.2440 0.5051; 0.6692 0.1605 0.7474; 0.8254 0.4116 0.7498; 0.6591 0.5008 0.9933; 0.8343 0.9246 0.2532; 0.6705 0.4995 0.5093; 0.8308 0.7549 0.5039; 0.6681 0.6683 0.7547; 0.8331 0.9212 0.7549", "Zn": "0.1659 0.4066 0.2525; 0.3379 0.0003 0.0024; 0.3387 0.0070 0.5014; 0.3313 0.1608 0.7463; 0.5023 0.4149 0.7466; 0.3433 0.6631 0.7558; 0.6673 0.9925 0.9998; 0.8284 0.7616 0.9993", "Zr": "0.0002 0.4963 0.9857; 0.1606 0.7618 0.9731; 0.1685 0.7591 0.5130; 0.4988 0.2450 0.9824; 0.3328 0.6695 0.2249; 0.3350 0.4944 0.4940; 0.8362 0.4096 0.2482; 0.6720 0.6710 0.2403", "N": "0.9982 0.0026 0.1923; 0.1633 0.2418 0.1925; 0.9968 0.1673 0.4424; 0.1544 0.4143 0.4505; 0.9973 0.0060 0.6920; 0.1583 0.2509 0.6918; 0.9982 0.1716 0.9421; 0.1784 0.4100 0.9431; 0.9985 0.5111 0.1891; 0.1552 0.7593 0.1892; 0.9967 0.6633 0.4499; 0.1532 0.9217 0.4412; 0.9969 0.4982 0.7069; 0.1589 0.7555 0.7175; 0.9903 0.6659 0.9377; 0.1573 0.9337 0.9418; 0.3328 0.0010 0.2037; 0.5025 0.2431 0.1928; 0.3335 0.1794 0.4433; 0.5160 0.4095 0.4435; 0.3339 0.9911 0.6932; 0.5085 0.2446 0.6994; 0.3240 0.1667 0.9460; 0.4984 0.4233 0.9475; 0.3421 0.4905 0.2026; 0.5043 0.7637 0.1898; 0.3406 0.6736 0.4359; 0.5089 0.9143 0.4429; 0.3256 0.4982 0.6907; 0.5076 0.7496 0.6946; 0.3376 0.6629 0.9735; 0.4987 0.9110 0.9391; 0.6679 0.9991 0.1997; 0.8330 0.2379 0.1916; 0.6685 0.1643 0.4450; 0.8346 0.4152 0.4502; 0.6680 0.9975 0.6917; 0.8330 0.2496 0.6937; 0.6759 0.1620 0.9371; 0.8207 0.4088 0.9483; 0.6615 0.4926 0.1904; 0.8430 0.7591 0.2022; 0.6696 0.6651 0.4440; 0.8344 0.9175 0.4452; 0.6745 0.5054 0.6960; 0.8310 0.7533 0.6933; 0.6642 0.6638 0.9496; 0.8411 0.9221 0.9400"}}, "run_times": ["one phase's search with PET-MAD, and its r²SCAN+rVV10 relaxations in our DFT code (96 atoms): 166 s on 4 vCPUs (AMD EPYC).", "one phase's search with PET-MAD, and its r²SCAN+rVV10 relaxations in our DFT code (96 atoms): 148 s on 8 vCPUs (AMD EPYC).", "one phase's r²SCAN+rVV10 relaxations in our DFT code as a clamped film, with starts and steps from PET-MAD (96 atoms): 162 s on 8 vCPUs (Intel Xeon).", "one route's r²SCAN+rVV10 relaxations and elastic bands in our DFT code, with starts and steps from PET-MAD (96 atoms): 721 s on 8 vCPUs (AMD EPYC 9755).", "r²SCAN+rVV10 single points in our DFT code, with a search for lower electronic states and Bader charges (96 atoms): 671 s on 8 vCPUs (AMD EPYC 9755).", "the phases, bands and saddle relaxed again in r²SCAN, in our DFT code, with steps from PET-MAD (96 atoms): 834 s on 8 vCPUs (AMD EPYC 9755).", "r²SCAN single points in our DFT code, with a search for lower electronic states (96 atoms): 317 s on 8 vCPUs (AMD EPYC 9755).", "the phases, bands and saddle relaxed again in PBEsol, in our DFT code, with steps from PET-MAD (96 atoms): 392 s on 8 vCPUs (AMD EPYC 9755).", "PBEsol single points in our DFT code, with a search for lower electronic states (96 atoms): 70 s on 8 vCPUs (AMD EPYC 9755).", "the phases, bands and saddle relaxed again in LDA, in our DFT code, with steps from PET-MAD (96 atoms): 443 s on 8 vCPUs (AMD EPYC 9755).", "LDA single points in our DFT code, with a search for lower electronic states (96 atoms): 91 s on 8 vCPUs (AMD EPYC 9755).", "HSE06 single points in our DFT code, with a search for lower electronic states (96 atoms): 35 s on one H100."]}